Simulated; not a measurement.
{"film": "amorphous CaMgSi₂O₆", "guest": "Ta", "charge": "0", "method": "Plane-wave PAW DFT in our DFT code, at Γ, in fixed periodic cells with one added atom of the guest. Many starts were proposed by a learned potential, and r²SCAN found every structure here, with a cutoff of 330 eV, coarse grids and a held total spin. Energies are single points at those structures, with a free spin and the program's search for lower electronic states, in r²SCAN, r²SCAN+rVV10 and PBEsol at 570 eV, and in HSE06 and DD-PBE0 at 510 eV. (The cutoffs are smooth, and the program's warnings quote their upper ends, 10% higher.) Another method may prefer another site, spin or path than r²SCAN's. DD-PBE0 is PBE0 with 1/ε∞ of exact exchange, here 0.38. A full shell with a wide gap was tested for a magnetic state only in r²SCAN. There is no spin–orbit coupling, and no thermal or zero-point term. A cell's highest filled and lowest empty Kohn–Sham levels are given where they lie at the guest, shifted for its images, which can put them outside the gap.", "cells": "The film is modelled by 6 periodic cells, with no surface, which were chosen from 8 for a low energy, a wide gap and few dangling bonds. First the learned potential PET-MAD-S 1.6 quenched them from the melt at a median rate of about 70 K/ps, with springs to keep hot anions from pairing. r²SCAN, in an earlier build of our DFT code, then aged each by keeping whichever of over 100 local disturbances lowered it, and r²SCAN+rVV10 relaxed it to zero stress. This record uses 2 of them.", "check_against_measurements": "This film and charge haven't been checked. In the method's main check, which it missed, singly charged ions' barriers in SiO₂ and As₂Se₃ were about a quarter too low. Six looser comparisons were from 56% too low to 31% too high, and four disputed or doubtful measurements were missed by factors of 2 to 9.", "known_errors": "Cells' barriers scatter by a median 21% of their mean. A missed chain leaves a barrier too high, and a missed site too low. Searched twice as hard from another seed, 11 barriers under 2.8 eV moved by a mean of 7% (37% at worst). Higher ones are usually too high: 11 moved by a mean of 12% (39% at worst), mostly downwards. The RPA, at r²SCAN's structures, differed from 113 full shells' barriers by a mean of 4%, and VASP's r²SCAN from 14 barriers by 1%. In cells four times as large, 9 barriers at charge +1 moved by a mean of 1.4%, and 3 other saddles weren't found again. Real films have rarer and deeper traps, and other defects, than a few small cells do.", "film_alone": {"atoms_in_a_cell": {"Ca": 11, "Mg": 11, "O": 66, "Si": 22}, "density_g_per_cm3": 2.88, "r²SCAN_permittivity_at_Γ_as_a_median_of_three_cells": {"static": 7.91, "optical": 2.63}, "gap_at_Γ_eV": {"r²SCAN": 4.8, "r²SCAN+rVV10": 4.7, "PBEsol": 4.13, "HSE06": 5.9, "DD-PBE0": 7.95}}, "definitions": "A cell's barrier is the highest top on the lowest chain of hops found that takes the guest from its lowest site to a site at least 10 Å away, and counts from the lowest site. The search, in r²SCAN, pulled the guest from the low sites in many directions, ran elastic bands between some of them, converged the saddles that mattered, and relaxed to both sides of each. The other methods were run only at the first site and r²SCAN's one or two highest tops, so they can miss their own highest. It's that atom's own barrier, with no field and no other defect. The charge is the whole cell's, and the barrier has no correction for its images. The film's strain energy is that of its atoms as they stand, with the guest taken away, over the untouched film. Its lasting change compares the last site with the first, each emptied and relaxed. Two of the film's atoms count as bonded up to 0.33 Å over their covalent radii's sum, unless both are Si, Ge, B or P and they share two or more N, O or C neighbours. A bond is listed as broken or made only if their distance also changes by over 0.5 Å, and a metal's contacts with metals, Si or Ge aren't listed.", "this_charge's_mean_energy_over_the_stablest_at_mid-gap_eV": {"r²SCAN": 2.3, "HSE06": 3.27}, "mean_barrier_eV": {"r²SCAN": 4.74, "r²SCAN+rVV10": 4.69, "PBEsol": 4.46, "HSE06": 4.69, "DD-PBE0": 4.73}, "methods_spread_percent_of_r²SCAN's": 6, "methods_agree_on_the_cells'_order": false, "rates": {"about": "log₁₀ of the rate a second of such a move, from each method's mean barrier, with an assumed prefactor of 10¹³ a second, no field, and the film and the charge unchanged. An error of 0.2 eV is 1.5 powers of ten at 400 °C.", "100 °C": {"r²SCAN": -51.0, "r²SCAN+rVV10": -50.3, "PBEsol": -47.2, "HSE06": -50.3, "DD-PBE0": -50.9, "r²SCAN's_slowest_and_fastest_cells": [-52.6, -49.4]}, "400 °C": {"r²SCAN": -22.5, "r²SCAN+rVV10": -22.1, "PBEsol": -20.4, "HSE06": -22.1, "DD-PBE0": -22.4, "r²SCAN's_slowest_and_fastest_cells": [-23.3, -21.6]}}, "by_cell": {"cell 1": {"search": "577 pulls (214 of them drawing together atoms of the film that had lost a bond) and 18 bands met 413 sites and 42 converged saddles, in 32,442 force calls, of which the last 4,009 gained little or nothing.", "barrier_eV": {"r²SCAN": 4.62, "r²SCAN+rVV10": 4.52, "PBEsol": 3.9, "HSE06": 4.68, "DD-PBE0": 4.93}, "r²SCAN": {"lowest_site": {"film's_bonds_changed": {"broken": {"Ca–O": 15, "Mg–O": 8, "Si–O": 4}, "made": {"Ca–O": 11, "Mg–O": 12, "Si–O": 2}}, "neighbours_Å": "O 1.81, O 2.08, O 2.21, O 2.26, Si 2.59, Si 2.62", "guest's_Bader_charge_e": 2.05, "cell's_moment_μB": 1.0, "guest's_Hirshfeld_moment_μB": 0.62, "highest_filled_level": {"over_the_film's_valence_edge_eV": 3.06, "share_on_the_guest": 0.52}, "lowest_empty_level": {"over_the_film's_valence_edge_eV": 4.64, "share_on_the_guest": 0.37}, "film's_strain_energy_eV": 12.17, "atoms_within_3.6_Å_of_the_guest_xyz": "O 0.97 1.50 0.32; O 1.71 -1.18 0.08; O -1.41 -1.71 0.07; O -0.18 -0.96 2.04; Si -1.89 1.44 -1.04; Si 0.58 -0.68 -2.46; Si -1.00 -2.27 1.54; Ca 2.95 1.22 -0.89; O 0.69 -2.36 -2.23; Mg 1.50 -0.69 3.00; O -1.50 3.00 -0.72; O 2.14 -0.19 -2.72; Mg -3.26 -1.17 -0.60; Si 2.30 -2.59 0.63"}, "highest_top": {"distance_from_the_lowest_site_Å": 10.0, "film's_bonds_changed_since_then": {"broken": {"Ca–O": 14, "Mg–O": 10, "Si–O": 4}, "made": {"Ca–O": 15, "Mg–O": 8, "Si–O": 5, "Si–Si": 1}}, "neighbours_Å": "O 1.87, O 1.93, O 1.99, O 2.15, O 2.36, O 2.65, O 2.93", "guest's_Bader_charge_e": 2.48, "cell's_moment_μB": 1.0, "guest's_Hirshfeld_moment_μB": 0.71, "highest_filled_level": {"over_the_film's_valence_edge_eV": 3.03, "share_on_the_guest": 0.6}, "lowest_empty_level": {"over_the_film's_valence_edge_eV": 4.47, "share_on_the_guest": 0.56}, "film's_strain_energy_eV": 18.87, "atoms_within_3.6_Å_of_the_guest_xyz": "O -0.19 -0.73 1.71; O 1.86 -0.03 0.51; O -1.05 -1.00 -1.36; O -1.94 0.82 0.39; O 0.67 1.96 -1.14; O 1.44 -1.36 -1.75; Si -0.01 -2.08 -2.01; Si 1.74 -0.94 2.15; O -0.35 2.55 1.41; Si -1.75 2.41 0.64; O 1.63 -2.47 1.26; Ca 2.17 2.20 0.97; Ca -0.49 0.92 3.18; Mg 2.12 1.20 -2.35; O 1.68 0.69 2.89; Ca -3.37 -0.24 -1.00"}, "hops": [{"top_eV": 2.59, "neighbours_at_the_top_Å": "O 1.79, O 1.95, O 2.12, O 2.48, Si 2.57, O 2.72", "next_site_eV": 0.37, "neighbours_there_Å": "O 1.87, O 1.88, O 2.01, O 2.26, O 2.45, Si 2.58", "guest_moves_Å": 1.4, "film's_largest_move_Å": 2.7, "lesser_sites_passed": 3}, {"top_eV": 4.39, "top_is": "the highest point of a pull or a band, as no saddle converged", "neighbours_at_the_top_Å": "O 1.86, O 1.99, O 2.00, Si 2.30, O 2.38, Si 3.35", "next_site_eV": 0.71, "neighbours_there_Å": "O 1.84, O 2.22, O 2.27, Si 2.48, O 2.54, O 2.84, Mg 2.86", "guest_moves_Å": 0.3, "film's_largest_move_Å": 2.3, "lesser_sites_passed": 5}, {"top_eV": 4.24, "neighbours_at_the_top_Å": "O 1.82, O 2.03, O 2.05, O 2.16, O 2.30, O 2.57", "next_site_eV": 1.74, "neighbours_there_Å": "O 1.85, O 1.96, O 2.10, O 2.31", "guest_moves_Å": 4.3, "film's_largest_move_Å": 3.6, "lesser_sites_passed": 7}, {"top_eV": 3.81, "neighbours_at_the_top_Å": "O 1.80, O 1.95, Ca 3.11", "next_site_eV": 2.12, "neighbours_there_Å": "O 1.85, O 1.97, O 2.21, O 2.37, Ca 2.90, Ca 3.67", "guest_moves_Å": 1.8, "film's_largest_move_Å": 1.8, "lesser_sites_passed": 1}, {"top_eV": 4.16, "neighbours_at_the_top_Å": "O 1.79, O 2.03, O 2.35, O 2.52, Ca 3.47", "next_site_eV": 2.08, "neighbours_there_Å": "O 1.81, O 2.01, O 2.11, O 2.12, O 2.23, O 2.33", "guest_moves_Å": 2.8, "film's_largest_move_Å": 2.0, "lesser_sites_passed": 7}, {"top_eV": 4.62, "neighbours_at_the_top_Å": "O 1.87, O 1.93, O 1.99, O 2.15, O 2.36, O 2.65, O 2.93", "next_site_eV": 2.96, "neighbours_there_Å": "O 1.87, O 1.91, O 2.02, O 2.10, O 2.12, O 2.81", "guest_moves_Å": 2.4, "film's_largest_move_Å": 2.4, "lesser_sites_passed": 3}], "film's_bonds_changed_at_the_end": {"broken": {"Ca–O": 13, "Mg–O": 10, "Si–O": 5}, "made": {"Ca–O": 15, "Mg–O": 7, "Si–O": 4, "Si–Si": 1}}, "lasting_change_in_the_film_eV": 4.67}}, "cell 2": {"search": "1148 pulls (488 of them drawing together atoms of the film that had lost a bond) and 26 bands met 743 sites and 63 converged saddles, in 64,033 force calls, of which the last 8,838 gained little or nothing.", "barrier_eV": {"r²SCAN": 4.85, "r²SCAN+rVV10": 4.86, "PBEsol": 5.01, "HSE06": 4.71, "DD-PBE0": 4.54}, "r²SCAN": {"lowest_site": {"film's_bonds_changed": {"broken": {"Ca–O": 17, "Mg–O": 15, "Si–O": 10}, "made": {"Ca–O": 19, "Mg–O": 20, "Si–O": 6, "Si–Si": 1}}, "neighbours_Å": "O 1.80, O 1.95, O 1.96, O 1.98, O 2.35, Si 2.82", "guest's_Bader_charge_e": 2.76, "cell's_moment_μB": 1.0, "guest's_Hirshfeld_moment_μB": 0.08, "film's_strain_energy_eV": 17.09, "atoms_within_3.6_Å_of_the_guest_xyz": "O -1.75 -0.02 0.41; O 0.13 1.00 -1.67; O 1.07 -1.40 0.86; O 0.10 1.09 1.64; O 2.17 0.91 0.15; Si -1.30 -2.23 -1.14; O 2.23 -1.14 -1.67; Si 0.72 -1.97 2.38; Mg 0.99 -0.17 -3.11; Si -0.81 2.18 -2.37; Si -1.02 1.50 2.79; Mg -2.47 -1.38 1.83; Mg 3.26 -0.91 0.09; O -0.81 -2.39 2.41; O -2.61 -2.37 -0.15; Ca 2.23 1.21 2.50; Si 2.81 2.08 -0.74"}, "highest_top": {"distance_from_the_lowest_site_Å": 8.0, "film's_bonds_changed_since_then": {"broken": {"Ca–O": 11, "Mg–O": 5, "Si–O": 2, "Si–Si": 1}, "made": {"Ca–O": 11, "Mg–O": 4, "Si–O": 4}}, "neighbours_Å": "O 2.03, O 2.04, O 2.09, O 2.17", "guest's_Bader_charge_e": 1.38, "cell's_moment_μB": 3.0, "guest's_Hirshfeld_moment_μB": 1.99, "highest_filled_level": {"over_the_film's_valence_edge_eV": 3.71, "share_on_the_guest": 0.5}, "lowest_empty_level": {"over_the_film's_valence_edge_eV": 4.36, "share_on_the_guest": 0.48}, "film's_strain_energy_eV": 9.21, "atoms_within_3.6_Å_of_the_guest_xyz": "O 1.49 0.85 1.09; O 0.77 1.38 -1.28; O -1.82 0.84 -0.60; O -1.21 -1.70 -0.58; Ca -2.07 -1.56 1.62; Mg -1.03 2.29 -1.78; Si 1.95 0.24 2.51; Si 2.32 1.61 -1.65; Ca 0.69 -3.17 -0.51; O 2.30 -1.30 2.15; Si -3.23 1.22 0.14; Si -0.80 0.21 3.43; Ca 1.51 3.12 0.91"}, "hops": [{"top_eV": 4.8, "top_is": "the highest point of a pull or a band, as no saddle converged", "neighbours_at_the_top_Å": "O 1.80, O 2.10, O 2.16, O 2.18, Si 2.45, O 2.81", "next_site_eV": 0.54, "neighbours_there_Å": "O 1.82, O 1.99, O 2.25, O 2.47, Si 2.55, Si 2.63", "guest_moves_Å": 3.0, "film's_largest_move_Å": 3.3, "lesser_sites_passed": 2}, {"top_eV": 1.87, "top_is": "the highest point of a pull or a band, as no saddle converged", "neighbours_at_the_top_Å": "O 1.87, O 2.09, O 2.33, Si 2.46, O 2.81", "next_site_eV": 0.86, "neighbours_there_Å": "O 1.84, O 2.20, O 2.34, O 2.37, Si 2.49", "guest_moves_Å": 1.6, "film's_largest_move_Å": 1.4}, {"top_eV": 4.42, "top_is": "the highest point of a pull or a band, as no saddle converged", "neighbours_at_the_top_Å": "O 2.01, O 2.18, O 2.30, Si 2.49, O 2.71, Ca 3.11, Mg 3.44", "next_site_eV": 2.97, "neighbours_there_Å": "O 2.13, O 2.23, O 2.28, O 2.29, O 2.30, Si 2.46", "guest_moves_Å": 1.5, "film's_largest_move_Å": 2.3, "lesser_sites_passed": 1}, {"top_eV": 4.1, "top_is": "the highest point of a pull or a band, as no saddle converged", "neighbours_at_the_top_Å": "O 2.00, O 2.08, O 2.13, Si 2.68, Ca 2.81", "next_site_eV": 3.52, "neighbours_there_Å": "O 2.03, O 2.11, O 2.36, O 2.42, Si 2.52, O 2.62, Ca 2.97", "guest_moves_Å": 1.2, "film's_largest_move_Å": 1.5, "lesser_sites_passed": 2}, {"top_eV": 4.85, "neighbours_at_the_top_Å": "O 2.03, O 2.04, O 2.09, O 2.17", "next_site_eV": 4.32, "neighbours_there_Å": "O 2.02, O 2.04, O 2.06, O 2.06, Ca 3.03", "guest_moves_Å": 2.2, "film's_largest_move_Å": 1.3}, {"top_eV": 4.74, "neighbours_at_the_top_Å": "O 1.90, O 1.98, O 1.99, O 2.74", "next_site_eV": 3.49, "neighbours_there_Å": "O 1.91, O 2.02, O 2.03, O 2.46", "guest_moves_Å": 2.1, "film's_largest_move_Å": 1.4, "lesser_sites_passed": 2}], "film's_bonds_changed_at_the_end": {"broken": {"Ca–O": 8, "Mg–O": 5, "Si–O": 2, "Si–Si": 1}, "made": {"Ca–O": 7, "Mg–O": 3, "Si–O": 4}}, "lasting_change_in_the_film_eV": -7.95}}}, "doubts": ["Some of these results are doubtful; see the notes after them."], "notes_on_the_results": {"doubts": ["In cell 1 the guest leaves the film damaged, so a lower way probably exists, which may be a collective one.", "At the lowest site in cell 2, in r²SCAN, r²SCAN+rVV10, PBEsol, HSE06 and DD-PBE0, much of the spin lies in the film, away from the guest.", "At the highest top in cell 2, the state in r²SCAN, r²SCAN+rVV10, HSE06 and DD-PBE0 has a moment of about 3 μB, but the structure was found with 1."]}, "run_times": ["further relaxations at one charge, in r²SCAN at the searches' cutoff, in our DFT code, 2 runs (111 atoms): 172 to 178 s each on one H100.", "a stretch of the search for hops, in r²SCAN at the searches' cutoff, in our DFT code, 8 runs (111 atoms): 938 to 4,244 s each on one H100.", "searches for saddles and their ends with a learned potential, and not DFT, 4 runs (111 atoms): 440 to 764 s each on one shared H100.", "single points in r²SCAN, with the search for lower states, in our DFT code, 8 runs (110 to 111 atoms): 158 to 1,871 s each on 8 vCPUs (AMD EPYC 9755).", "single points in r²SCAN, then r²SCAN+rVV10, then PBEsol, with the search for lower states, in our DFT code, 5 runs (111 atoms): 208 to 755 s each on 8 vCPUs (AMD EPYC 9755).", "single points in HSE06, then DD-PBE0, with the search for lower states, in our DFT code, 5 runs (111 atoms): 27 to 71 s each on one H100.", "relaxations of the film with the guest taken out, in r²SCAN at the searches' cutoff, in our DFT code, 2 runs (110 atoms): 375 to 537 s each on 4 vCPUs (AMD EPYC 9755)."]}